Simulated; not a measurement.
{"formula": "YCuOSe", "space_group": "P4/nmm", "property": "point defect", "of": {"defect": "Zr on Y's site"}, "method": {"name": "r²SCAN supercell at one k-point, searched from several starting structures in PBEsol, corrected for its size, and set against HSE06's band edges", "program": "VASP 6.6.1, with our DFT code for the band edges and the permittivity, and pydefect 0.10.1 for the correction"}, "notes": ["Charges from +1 to −1 were calculated, in a supercell of 64 atoms whose images lie 11.0 Å apart. There, at one mean-value k-point, away from Γ, VASP relaxed eight defect structures with PBEsol, and then, with r²SCAN, the best at each charge that the defect held. A relaxation stops, often at its first step in the second functional, once it is predicted to gain under 4 meV more in the first or 8 meV in the second, and that gain is counted. One that runs out of steps may have up to 50 meV left. The size correction (after Kumagai and Oba) uses a static permittivity of 14 to 21 by axis.", "The remaining notes are on the crystal's structure and ground state.", "r²SCAN puts Cu's and Ag's filled d levels too high, so such a compound's gap is typically 0.6 to 1.1 eV too narrow, and can close."], "caution": "Some of these results are doubtful; see the notes after them.", "values": {"host_band_gap_eV": 2.43, "stable_charges": [1, 0, -1], "transition_levels": [{"charges": "+1/0", "above_valence_band_eV": 1.79, "below_conduction_band_eV": 0.64}, {"charges": "0/-1", "above_valence_band_eV": 1.96, "below_conduction_band_eV": 0.47}], "formation_energy_with_fermi_level_at_valence_band_top_eV": {"+1": -0.42, "0": 1.37, "-1": 3.33}, "formation_energy_with_fermi_level_in_mid_gap_eV": 0.79, "growth_for_these_energies": {"favours_the_defect": "most", "chemical_potentials_from_elements_at_0_K_eV": {"Zr": -4.16, "Y": -4.78}, "in_equilibrium_with": ["the phases into which the crystal would decompose, in its place", "elemental Cu", "solid Cu₃Se₂ from the Materials Project", "solid Y₂O₂Se from the Materials Project", "solid ZrO₂ from the Materials Project", "solid Y₂Se₃ from the Materials Project"]}, "unpaired_electrons": {"+1": 0, "0": 1, "-1": 0}, "capture_of_a_carrier": {"charge_before": 0, "captures": "hole", "zero_phonon_line_eV": 1.79, "relaxation_energy_eV": 0.6, "mean_phonon_energy_meV": 22, "huang_rhys_factor": null, "classical_barrier_to_nonradiative_capture_eV": 0.6, "emission_peak_if_radiative_eV": 1.19, "emission_width_at_300_K_eV": 0.43}}, "structure": {"origin_choice": 2, "cell": {"a": 3.872, "c": 8.737}, "sites": [["Y", "2c", 0.25, 0.25, 0.3723], ["Cu", "2a", 0.75, 0.25, 0], ["O", "2b", 0.75, 0.25, 0.5], ["Se", "2c", 0.25, 0.25, 0.8185]], "relaxed_in": "r²SCAN", "starting_structure": "a calculated one from the Materials Cloud three-dimensional crystals database, as copied in the data set Massive Atomic Diversity"}, "ground_state": {"method": "r²SCAN", "program": "our DFT code", "energy_above_hull_meV_per_atom": 13, "magnetic_order": "none"}, "notes_on_the_results": {"notes": ["Aligned by the mean electrostatic potential, HSE06's valence-band top lies 0.61 eV below r²SCAN's, and its conduction-band bottom 0.06 eV above r²SCAN's, whose gap is 1.77 eV with the supercell's settings. Unless it is said below, a deep level stays put while those edges move, so its depth changes by that edge's shift.", "At a charge of +1, it has 4 O at 2.07 Å and 4 Se at 3.23 Å, where Y had 4 O at 2.23 Å and 4 Se at 3.20 Å. At a charge of 0, with one unpaired electron and 35% of the atoms' spin on one Zr, it has 4 O at 2.08 Å, where Y had 4 O at 2.23 Å and 4 Se at 3.20 Å (of which 4 Se are now 3.47 Å away), and 2 Cu atoms have moved 1.1 Å towards the defect's site. At a charge of −1, it has 4 O at 2.08 Å, where Y had 4 O at 2.23 Å and 4 Se at 3.20 Å (of which 4 Se are now 3.57 Å away), and lies 0.3 Å off the site, and 2 Cu atoms have moved 1.3 Å towards the defect's site.", "These energies put the crystal 13 meV per atom above its competing phases of other formulas, which is within the functional's error, so it is taken as level with them, which narrows the chemical potentials' range or fixes them.", "At a charge of 0 the defect can capture a hole from the valence-band top, which frees 1.79 eV. The atoms then move, by 14.0 amu^½ Å in mass-weighted distance, and give 0.60 eV to phonons, so the emission peaks at 1.19 eV. Of that relaxation, 0.13 eV is the correction for the cell's size, mostly for the ions' polarisation beyond it. The motion and its forces are only those within the cell. By the forces that set off that motion, the phonons' mean energy is 22 meV, and so the Huang–Rhys factor is 27. That makes the band 0.27 eV wide at half its height in the cold, and 0.43 eV at 300 K. The two states' parabolas cross 0.60 eV up, which is the classical barrier to capture without light. Any error in HSE06's gap passes into these energies. Stiff modes rule the phonons' mean energy, and far softer ones the atoms' motion, so that Huang–Rhys factor can't be trusted. In our tests in GaN, this method's emission peaks were 0.15 to 0.9 eV too low.", "Where Zr has a partly filled d or f shell, its levels are less sure, since r²SCAN misplaces such a shell. At a charge of −1 the extra electrons spread widely from each of the search's usual starting structures that settled in PBEsol, whose conduction band lies too low. So two distorted starting structures were relaxed again at a k-point where that band lies 0.33 eV higher. The lowest structure that kept those electrons localised was relaxed in r²SCAN at the usual k-point, and kept them there too.", "O₂ is taken as no richer than at 1000 K and 1 bar, and all else is at 0 K. With the Fermi level less than 0.42 eV above the valence-band top its energy is below zero, so it would form until it had pushed the Fermi level back.", "The charge 0 is stable by only 0.09 eV, which is within this method's error, so it may not be stable at all. Only the nearest neighbours are listed, so longer bonds may be left out. HSE06 often makes so wide a gap too narrow, by a few tenths of an eV or, in the widest, by over 2 eV, so levels may lie further from one edge or both than is given, and one just inside the true gap may be missed. The edges' error also passes into the formation energies of charged states, and of those with a shallow or localised carrier."], "on_the_method": {"known_error": "Twenty donors' levels were 0.15 eV from measured ones on average, but the seven deeper than 0.1 eV were 0.4 off and the worst 1.4; formation energies were 0.5 eV off for Schottky and Frenkel pairs, nearly all in halides, and a like calculation of neutral oxygen vacancies was 0.8 eV off."}}, "run_times": {"this_property": ["Our DFT code, r²SCAN single point (8 atoms, 72 k-points): 7 s on 4 vCPUs (AMD EPYC).", "Our DFT code, HSE06 single point with band energies (8 atoms, 72 k-points, bands at 1 k-point): 24 s on 16 vCPUs (AMD EPYC).", "Our DFT code, r²SCAN single point with band energies (8 atoms, 128 k-points, bands at 4 k-points): 8 s on 4 vCPUs (AMD EPYC).", "Our DFT code, r²SCAN DFPT Γ-point phonons, permittivity and Born charges with their ground state (8 atoms, 100 k-points, further k-points of its own for the field's response): 24 s on 16 vCPUs (AMD EPYC).", "pydefect, finite-size charge corrections, 16 runs: 2 to 3 s each on 4 vCPUs (AMD EPYC), summing to 37 s.", "Its runs, timed or not, include those on the perfect crystal, and any on an element, but not those behind its hull of competing phases."]}}